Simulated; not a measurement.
{"formula": "Ca3NiZn2", "space_group": "Pnma", "property": "electric field gradients and quadrupole couplings", "method": {"name": "r²SCAN", "program": "our DFT code", "known_error": "In our tests on 74 crystals, 83 quadrupole couplings of various elements lay typically 10% from the measured ones, and within 25% four times in five, though small ones can be far off."}, "notes": ["The gradients are for atoms at rest. Vzz is the tensor's principal value of largest size. A coupling is the size of eQVzz/h, for the isotope's tabulated quadrupole moment Q (Stone, IAEA, INDC(NDS)-0833, 2021). A site's number counts its element's sites in the structure's order.", "The gradient at Ni is less sure than the known error says. In our repeats of gradients over 0.3 × 10²¹ V/m² that passed our other checks, our DFT code's and VASP's sizes differed by over a quarter at 17 of 48 sites of Ni and 12 of 44 of Ir, against 4% of all others."], "caution": "Some of these results are doubtful; see the notes after them.", "values": {"sites": {"Ca1": {"Vzz_1e21_V_per_m2": -1.3, "asymmetry": 0.5, "isotope": "43Ca", "quadrupole_coupling_size_MHz": 1.28, "highest_NQR_line_MHz": 0.268}, "Ca2": {"Vzz_1e21_V_per_m2": 1.24, "asymmetry": 0.76, "isotope": "43Ca", "quadrupole_coupling_size_MHz": 1.22, "highest_NQR_line_MHz": 0.245}, "Ca3": {"Vzz_1e21_V_per_m2": 2.23, "asymmetry": 0.63, "isotope": "43Ca", "quadrupole_coupling_size_MHz": 2.2, "highest_NQR_line_MHz": 0.452}, "Ni": {"Vzz_1e21_V_per_m2": 1.48, "asymmetry": 0.06, "isotope": "61Ni", "quadrupole_coupling_size_MHz": 5.82, "highest_NQR_line_MHz": 2.91}, "Zn1": {"Vzz_1e21_V_per_m2": -4.84, "asymmetry": 0.48, "Vzz_axis": "towards a neighbouring Ni", "isotope": "67Zn", "quadrupole_coupling_size_MHz": 14.3, "highest_NQR_line_MHz": 4.12}, "Zn2": {"Vzz_1e21_V_per_m2": -4.89, "asymmetry": 0.98, "isotope": "67Zn", "quadrupole_coupling_size_MHz": 14.4, "highest_NQR_line_MHz": 3.83}}}, "structure": {"cell": {"a": 11.847, "b": 4.164, "c": 12.181}, "sites": [["Ca", "4c", 0.0573, 0.25, 0.1253], ["Ca", "4c", 0.2153, 0.25, 0.7931], ["Ca", "4c", 0.386, 0.25, 0.0523], ["Ni", "4c", 0.1245, 0.25, 0.3668], ["Zn", "4c", 0.294, 0.25, 0.4827], ["Zn", "4c", 0.4675, 0.25, 0.8158]], "relaxed_in": "r²SCAN", "starting_structure": "a calculated one from the Alexandria database"}, "ground_state": {"method": "r²SCAN", "program": "our DFT code", "energy_above_hull_meV_per_atom": 0, "magnetic_order": "none"}, "notes_on_the_results": {"notes": ["At Ca1, Ca2, Ca3 and Ni, a coarser mesh of k-points may change the gradient by up to a quarter, or by 0.04 × 10²¹ V/m² where it is small.", "Where the asymmetry is near 1, Vzz's sign and axis say little."]}, "run_times": {"this_property": ["Our DFT code, r²SCAN single point with electric field gradients, 2 runs (24 atoms): 26 s (144 k-points) and 47 s (320 k-points) on 16 vCPUs (AMD EPYC)."]}}